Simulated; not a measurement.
{"material": "amorphous B₀.₉Ga₀.₁O₁.₅ on GaN", "family": "amorphous insulators on GaN and silicon carbide", "design": {"channel": "GaN", "host": "B", "guest": "Ga", "share": 0.1, "nitrogen": 0}, "what": "one cell of amorphous B₀.₉Ga₀.₁O₁.₅", "formula": "Ga5B47O78", "method": "Quenched from the melt with the learned potential PET-MAD, which also gave the vibrations, and relaxed with its cell in r²SCAN (our DFT code). The gap with vibrations is from one snapshot, so its difference from the gap at rest is noisy. A gap is at Γ. It passes over one filled level for every 20 anions, and up to as many empty ones that are spread over fewer than ten atoms. The optical permittivity is from r²SCAN in VASP.", "check_against_measurements": {"summary": "Barriers for holes were compared with 18 photoemission values from three groups, mostly of simple oxides on GaN. A change of insulator within one group's values was 0.63 eV off, against 1.03 eV for predicting no change, but among the metal oxides alone it was hardly better than predicting no change. Barriers for electrons failed the same check (1.6 eV off, no better than no change), and oxynitrides, the interface's own dipole and the other properties are unchecked.", "properties": {"barrier for holes": {"bar": "missed, with an error in a change of 0.63 eV, where 0.5 was allowed and predicting no change gives 1.03", "least_change_taken_as_resolved": "0.65 eV"}}, "failed": {"barrier for electrons": "an error in a change of 1.63 eV, against a bar of 0.50 and 1.60 for predicting no change"}}, "known_limit": "Against 12 measured cases on GaN and SiC, ten of this method's conduction edges were within about 0.8 eV, as often high as low. MgO's was about 3 eV too low, and that of an oxide of Al and Ti 1.5 eV too high. So a change in the barrier for electrons between insulators was no better than predicting none.", "caveats": ["By our own rule, a cell is partly crystallised if its cations' strongest Bragg peak is over half a perfect crystal's. Glassy ones have 0.15 to 0.4 of it, and some lie between.", "The hybrid's gaps of these glasses can miss those of real films by about 2 eV either way. Silica's is 9.9 eV against a measured 8.9 (Afanas'ev and Stesmans, 2000), and MgO's barriers on GaN are 2.3 eV for holes and 0.1 for electrons, against a measured 1.2 and 2.8 (Supardan and colleagues, 2019)."], "quench_ps": 13.8, "partly_crystallised": false, "density_g_cm3": 1.657, "optical_permittivity_zz": 1.924, "gap_ev": {"r2scan": 5.259, "hse06": 6.455, "dielectric_dependent_pbe0": 10.078, "dielectric_dependent_pbe0_with_vibrations": 10.021}, "cations": {"B": {"anions_around": 3.021, "median_bond_angstrom": 1.369}, "Ga": {"anions_around": 4.0, "median_bond_angstrom": 1.821}}, "largest_force_left_ev_angstrom": 0.067, "structure_from_learned_potential": {"lattice_angstrom": [[12.756, 0.0, 0.0], [0.0, 12.756, 0.0], [0.0, 0.0, 12.756]], "sites_fractional": [["B", 0.8092, 0.6253, 0.7821], ["Ga", 0.4501, 0.2357, 0.7301], ["B", 0.7762, 0.6473, 0.5994], ["O", 0.011, 0.9982, 0.9586], ["O", 0.7009, 0.0627, 0.0038], ["B", 0.7212, 0.1387, 0.3455], ["B", 0.7763, 0.3156, 0.4199], ["O", 0.4695, 0.7153, 0.3664], ["B", 0.8282, 0.4798, 0.6671], ["O", 0.4601, 0.4258, 0.5718], ["O", 0.884, 0.3257, 0.2145], ["B", 0.6979, 0.0072, 0.479], ["O", 0.805, 0.0581, 0.6807], ["O", 0.7359, 0.1409, 0.2431], ["B", 0.3118, 0.8646, 0.6111], ["O", 0.7574, 0.6318, 0.2033], ["B", 0.3683, 0.3863, 0.379], ["O", 0.2737, 0.1005, 0.2584], ["O", 0.7785, 0.6872, 0.6996], ["O", 0.2847, 0.8217, 0.7062], ["O", 0.2487, 0.7301, 0.2687], ["O", 0.0051, 0.0502, 0.7838], ["Ga", 0.8525, 0.1925, 0.1758], ["B", 0.671, 0.4747, 0.4253], ["B", 0.4845, 0.2286, 0.0743], ["O", 0.0353, 0.3435, 0.3262], ["O", 0.9657, 0.1252, 0.2363], ["B", 0.5557, 0.7669, 0.3975], ["O", 0.7838, 0.9462, 0.487], ["Ga", 0.9489, 0.6897, 0.0665], ["O", 0.4381, 0.4726, 0.3917], ["O", 0.9284, 0.0524, 0.5413], ["B", 0.2555, 0.6364, 0.2118], ["O", 0.3922, 0.824, 0.5532], ["O", 0.6526, 0.1976, 0.8881], ["O", 0.1499, 0.2896, 0.1877], ["B", 0.3757, 0.9016, 0.085], ["O", 0.3617, 0.1492, 0.8313], ["O", 0.836, 0.5226, 0.7657], ["O", 0.8671, 0.0259, 0.0743], ["O", 0.8477, 0.3776, 0.6474], ["O", 0.6902, 0.3741, 0.8915], ["B", 0.617, 0.3023, 0.8644], ["B", 0.2178, 0.1233, 0.3492], ["O", 0.5913, 0.8898, 0.9064], ["O", 0.6544, 0.7403, 0.3647], ["B", 0.2872, 0.8187, 0.2272], ["B", 0.5386, 0.0565, 0.6002], ["B", 0.052, 0.9517, 0.3986], ["Ga", 0.4625, 0.5987, 0.2855], ["B", 0.4973, 0.4759, 0.4863], ["B", 0.9525, 0.0399, 0.8777], ["B", 0.3026, 0.005, 0.2228], ["O", 0.4106, 0.2014, 0.9991], ["O", 0.59, 0.5256, 0.4795], ["O", 0.8681, 0.3618, 0.3965], ["O", 0.8003, 0.5431, 0.5834], ["O", 0.4571, 0.2892, 0.1572], ["O", 0.8902, 0.2831, 0.8066], ["O", 0.6914, 0.3742, 0.4534], ["B", 0.8883, 0.9728, 0.4811], ["O", 0.2439, 0.0715, 0.4406], ["O", 0.1223, 0.9305, 0.4756], ["B", 0.188, 0.3695, 0.1281], ["B", 0.5067, 0.9426, 0.9419], ["O", 0.7463, 0.7128, 0.5225], ["O", 0.1532, 0.2071, 0.3549], ["O", 0.2943, 0.3677, 0.1068], ["B", 0.211, 0.9873, 0.4948], ["B", 0.1105, 0.2788, 0.2869], ["O", 0.1391, 0.9214, 0.7732], ["B", 0.677, 0.8999, 0.8432], ["B", 0.8799, 0.2902, 0.7018], ["O", 0.3409, 0.5747, 0.219], ["O", 0.3538, 0.2913, 0.6456], ["O", 0.5492, 0.8575, 0.4587], ["O", 0.5249, 0.3178, 0.8157], ["O", 0.4916, 0.0489, 0.923], ["B", 0.6408, 0.1468, 0.9855], ["O", 0.2648, 0.9565, 0.583], ["B", 0.9291, 0.3425, 0.3088], ["O", 0.3334, 0.338, 0.4673], ["B", 0.968, 0.9969, 0.0571], ["B", 0.284, 0.0738, 0.8067], ["O", 0.7175, 0.5212, 0.3428], ["B", 0.4225, 0.1291, 0.9245], ["B", 0.2434, 0.9011, 0.7647], ["O", 0.6631, 0.9555, 0.7506], ["O", 0.1707, 0.6144, 0.1507], ["B", 0.7467, 0.7188, 0.4154], ["O", 0.8354, 0.7056, 0.3594], ["O", 0.3346, 0.8137, 0.1295], ["B", 0.6812, 0.5759, 0.2556], ["B", 0.3798, 0.3514, 0.5641], ["O", 0.5841, 0.1948, 0.0637], ["B", 0.0197, 0.0365, 0.2284], ["O", 0.0315, 0.9753, 0.1402], ["B", 0.881, 0.1077, 0.6203], ["O", 0.6491, 0.0242, 0.5812], ["O", 0.4369, 0.8873, 0.9994], ["O", 0.184, 0.1029, 0.788], ["O", 0.853, 0.0721, 0.8908], ["B", 0.4695, 0.8898, 0.5204], ["O", 0.0819, 0.0033, 0.3119], ["O", 0.1257, 0.4437, 0.0846], ["B", 0.7136, 0.0101, 0.6773], ["O", 0.4677, 0.9926, 0.5573], ["O", 0.8853, 0.7916, 0.9936], ["O", 0.7668, 0.8478, 0.862], ["O", 0.8297, 0.202, 0.0271], ["O", 0.3144, 0.9719, 0.8084], ["B", 0.364, 0.337, 0.1804], ["O", 0.9492, 0.9214, 0.4122], ["O", 0.5284, 0.1392, 0.6606], ["O", 0.0382, 0.593, 0.0239], ["B", 0.8113, 0.0816, 0.9955], ["O", 0.341, 0.3529, 0.2847], ["O", 0.582, 0.5665, 0.2201], ["B", 0.1081, 0.0242, 0.7823], ["O", 0.8168, 0.6665, 0.8798], ["Ga", 0.7996, 0.2824, 0.912], ["O", 0.3552, 0.9989, 0.1273], ["O", 0.6627, 0.0574, 0.3947], ["B", 0.1137, 0.55, 0.0864], ["O", 0.9065, 0.2081, 0.6362], ["O", 0.281, 0.9141, 0.277], ["B", 0.8208, 0.7698, 0.9129], ["B", 0.8408, 0.6794, 0.2544], ["O", 0.7612, 0.209, 0.4176], ["O", 0.9303, 0.7016, 0.2035]]}, "structure_after_r2scan": {"lattice_angstrom": [[13.14, 0.113, 0.014], [0.113, 12.504, 0.133], [0.014, 0.133, 12.837]], "sites_fractional": [["B", 0.8122, 0.6425, 0.7865], ["Ga", 0.4425, 0.2303, 0.7231], ["B", 0.7669, 0.6706, 0.6082], ["O", 0.0027, 0.9968, 0.9537], ["O", 0.7037, 0.0584, 0.9926], ["B", 0.7279, 0.1364, 0.3423], ["B", 0.7885, 0.3153, 0.408], ["O", 0.4656, 0.7087, 0.3694], ["B", 0.8193, 0.497, 0.6698], ["O", 0.4648, 0.4044, 0.5555], ["O", 0.8827, 0.309, 0.2073], ["B", 0.7006, 0.0189, 0.4855], ["O", 0.7963, 0.0745, 0.6783], ["O", 0.7392, 0.1247, 0.241], ["B", 0.3053, 0.8546, 0.6153], ["O", 0.7564, 0.6511, 0.211], ["B", 0.374, 0.377, 0.3636], ["O", 0.2851, 0.1017, 0.2627], ["O", 0.778, 0.7096, 0.7071], ["O", 0.2662, 0.8107, 0.7055], ["O", 0.2596, 0.7293, 0.2784], ["O", 0.003, 0.0627, 0.7824], ["Ga", 0.8541, 0.1729, 0.1719], ["B", 0.6742, 0.47, 0.4179], ["B", 0.4738, 0.2075, 0.0619], ["O", 0.0341, 0.3373, 0.3079], ["O", 0.9682, 0.109, 0.2354], ["B", 0.5464, 0.7617, 0.4033], ["O", 0.7902, 0.9663, 0.4888], ["Ga", 0.9515, 0.7061, 0.0885], ["O", 0.4468, 0.4588, 0.3766], ["O", 0.9309, 0.0617, 0.5541], ["B", 0.2637, 0.6361, 0.2196], ["O", 0.3895, 0.8126, 0.5674], ["O", 0.6426, 0.1956, 0.8822], ["O", 0.1557, 0.2819, 0.1797], ["B", 0.4088, 0.8979, 0.1103], ["O", 0.3564, 0.1363, 0.8198], ["O", 0.8324, 0.5366, 0.7678], ["O", 0.8672, 0.0392, 0.0705], ["O", 0.8389, 0.3941, 0.6464], ["O", 0.6708, 0.3765, 0.8769], ["B", 0.6023, 0.3001, 0.8559], ["B", 0.2242, 0.1233, 0.3483], ["O", 0.6036, 0.881, 0.9112], ["O", 0.644, 0.7374, 0.3723], ["B", 0.3113, 0.8155, 0.2466], ["B", 0.54, 0.0482, 0.6088], ["B", 0.053, 0.952, 0.3978], ["Ga", 0.4677, 0.5978, 0.2797], ["B", 0.5016, 0.4589, 0.472], ["B", 0.9498, 0.0484, 0.8738], ["B", 0.3233, 0.0046, 0.2367], ["O", 0.4029, 0.1773, 0.9889], ["O", 0.5894, 0.5125, 0.4694], ["O", 0.874, 0.3671, 0.3818], ["O", 0.7862, 0.5644, 0.5897], ["O", 0.4474, 0.2729, 0.1406], ["O", 0.8777, 0.299, 0.8076], ["O", 0.703, 0.3684, 0.4451], ["B", 0.8926, 0.9891, 0.4875], ["O", 0.2464, 0.0709, 0.4407], ["O", 0.1207, 0.9366, 0.4771], ["B", 0.1891, 0.3685, 0.1236], ["B", 0.5195, 0.9321, 0.9473], ["O", 0.7342, 0.738, 0.5316], ["O", 0.1499, 0.1991, 0.347], ["O", 0.2908, 0.365, 0.096], ["B", 0.2103, 0.9863, 0.4948], ["B", 0.1102, 0.2717, 0.2754], ["O", 0.1265, 0.923, 0.7643], ["B", 0.6858, 0.9056, 0.8503], ["B", 0.8714, 0.3054, 0.7031], ["O", 0.3488, 0.5742, 0.2159], ["O", 0.351, 0.2789, 0.6303], ["O", 0.5377, 0.8504, 0.4665], ["O", 0.5095, 0.3116, 0.8124], ["O", 0.4853, 0.0284, 0.9031], ["B", 0.6365, 0.1396, 0.977], ["O", 0.2641, 0.9495, 0.5802], ["B", 0.9305, 0.3354, 0.2956], ["O", 0.337, 0.328, 0.4511], ["B", 0.9614, 0.9942, 0.0518], ["B", 0.2753, 0.0668, 0.7993], ["O", 0.7183, 0.5251, 0.3397], ["B", 0.4176, 0.1097, 0.9106], ["B", 0.2269, 0.894, 0.7609], ["O", 0.6685, 0.9652, 0.7597], ["O", 0.1759, 0.6152, 0.1685], ["B", 0.7345, 0.732, 0.4249], ["O", 0.8225, 0.7217, 0.3711], ["O", 0.3726, 0.8079, 0.1587], ["B", 0.6826, 0.5882, 0.2569], ["B", 0.3814, 0.3369, 0.5478], ["O", 0.5716, 0.1733, 0.0534], ["B", 0.0189, 0.017, 0.2232], ["O", 0.0198, 0.958, 0.1328], ["B", 0.8777, 0.1202, 0.6259], ["O", 0.6486, 0.0185, 0.5858], ["O", 0.4676, 0.8832, 0.0252], ["O", 0.1798, 0.1038, 0.7792], ["O", 0.8539, 0.0847, 0.8863], ["B", 0.4654, 0.8789, 0.5357], ["O", 0.0842, 0.9766, 0.3002], ["O", 0.1265, 0.4501, 0.0927], ["B", 0.7128, 0.018, 0.6813], ["O", 0.4697, 0.9785, 0.581], ["O", 0.8857, 0.8012, 0.0066], ["O", 0.7786, 0.8631, 0.8702], ["O", 0.8118, 0.2094, 0.0219], ["O", 0.2977, 0.9604, 0.8067], ["B", 0.3607, 0.328, 0.1663], ["O", 0.9511, 0.9386, 0.4173], ["O", 0.5304, 0.1376, 0.6599], ["O", 0.0418, 0.6103, 0.0471], ["B", 0.8082, 0.0924, 0.988], ["O", 0.3449, 0.3481, 0.2699], ["O", 0.5879, 0.5786, 0.2174], ["B", 0.1018, 0.0294, 0.7756], ["O", 0.83, 0.6787, 0.8837], ["Ga", 0.7841, 0.2933, 0.9067], ["O", 0.3834, 0.9974, 0.1478], ["O", 0.6606, 0.0724, 0.4043], ["B", 0.1167, 0.5583, 0.1029], ["O", 0.9014, 0.2221, 0.6407], ["O", 0.3004, 0.9132, 0.293], ["B", 0.8296, 0.7812, 0.9214], ["B", 0.8338, 0.6963, 0.2672], ["O", 0.7826, 0.206, 0.402], ["O", 0.9244, 0.7179, 0.2226]]}, "run_times": ["r²SCAN and HSE06 on the channel's crystal in our DFT code (4 atoms): 11 s on 16 vCPUs (Intel Xeon).", "melt, quench and vibrations of the glass with PET-MAD, 6 runs (130 atoms): 2,469 to 3,295 s each on 4 vCPUs (AMD EPYC).", "r²SCAN relaxation of the glass in our DFT code, 6 runs (130 atoms): 175 to 1,091 s each on 16 vCPUs (AMD EPYC, Intel Xeon).", "levels of the glass in our DFT code, once with HSE06 and twice with dielectric-dependent PBE0, 6 runs (130 atoms): 273 to 951 s each on 16 vCPUs (AMD EPYC, Intel Xeon).", "melt and quench of the insulator on the channel with PET-MAD, 10 runs (312 atoms): 1,441 to 2,166 s each on 16 vCPUs (AMD EPYC).", "r²SCAN relaxation of the stack in our DFT code, 10 runs (402 atoms): 450 to 1,571 s each on 16 vCPUs (AMD EPYC, Intel Xeon)."]}